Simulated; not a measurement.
{"formula": "Ta5Cr4Mn", "space_group": "P4/mmm", "property": "plasma frequency and Fermi velocity", "method": {"name": "r²SCAN", "program": "The DFT code and BoltzTraP2 26.3.1", "known_error": "In our tests on 28 metals, its plasma frequencies missed the measured ones by 13% in the median and were mostly too high, most of all in the magnets Fe and FeSn, at 1.7 and 2.6 times the measured."}, "notes": ["BoltzTraP2 interpolated the bands from 344 irreducible k-points. The sums over the Fermi surface are at 300 K, without spin–orbit coupling. The plasma frequency is Drude's, unscreened. All electrons are taken to have one mean free path λ, which isn't calculated. Correlations that make electrons heavier are left out.", "These are the figures of the magnetic order that is given, and can change much with that order.", "The remaining notes are on the crystal's structure and ground state.", "r²SCAN puts the magnetic metals Cr, Fe and Co too low in energy beside many of their compounds, so one that has been made can seem unstable, most of all where that element is among its competing phases.", "r²SCAN can give a metal moments that are too large, or that the real one lacks, and can choose the wrong order."], "structure": {"cell": {"a": 3.079, "c": 15.494}, "sites": [["Ta", "1a", 0, 0, 0], ["Ta", "2g", 0, 0, 0.2013], ["Ta", "2g", 0, 0, 0.4024], ["Cr", "2h", 0.5, 0.5, 0.1012], ["Cr", "2h", 0.5, 0.5, 0.3012], ["Mn", "1d", 0.5, 0.5, 0.5]], "relaxed_in": "r²SCAN", "starting_structure": "a calculated one from the Alexandria database"}, "values": {"plasma_frequency_eV": 5.04, "rms_fermi_velocity_1e5_m_per_s": 4.7, "resistivity_times_mean_free_path_1e-16_ohm_m2": 9.78, "lowest_plasma_frequency_eV": 3.73, "highest_plasma_frequency_eV": 5.58, "resistivity_times_mean_free_path_along_best_axis_1e-16_ohm_m2": 7.73, "resistivity_times_mean_free_path_along_worst_axis_1e-16_ohm_m2": 20.7}, "ground_state": {"method": "r²SCAN", "program": "dft", "energy_above_hull_meV_per_atom": 68, "magnetic_order": "antiferromagnetic"}, "notes_on_the_results": {"notes": ["The plasma frequency is 5.58 eV in the ab plane and 3.73 along c, with a root mean square of 5.04. On their own k-mesh, these sums have 0.65 states per eV and atom at the Fermi level.", "The resistivity times λ is 7.73 × 10⁻¹⁶ Ω m² in the ab plane and 20.7 along c, with a harmonic mean of 9.78."]}, "run_times": {"this_property": ["r²SCAN single point with band energies, 5 runs (10 atoms, 576 k-points, spin-polarised): from 25 s to 54 s (both of those: bands at 320 k-points) on 16 vCPUs, summing to 3.1 min.", "BoltzTraP2, band interpolation and Boltzmann transport, 3 runs (10 atoms, 20 bands): from 5 s (63 irreducible k-points) to 6 s (344 irreducible k-points) on 4 vCPUs (AMD EPYC), summing to 16 s.", "Together these used 51 vCPU-minutes."]}}